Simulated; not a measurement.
{"formula": "LiMnPO4", "space_group": "Cmcm", "property": "altermagnetism and spin splitting", "method": {"name": "r²SCAN+U (U = 1.7 eV on Mn)", "program": "dft", "known_error": "Its classing of a given order agreed with a second analysis for all 137 antiferromagnets in our tests, and r²SCAN overstated the largest splitting by 40% in the one metal that we set against photoemission (Yang et al., arXiv:2405.12575)."}, "notes": ["These values belong to the calculated collinear order, which may well not be the real one, and another order would have others.", "A mean splitting is over a k-mesh with points where symmetry allows no splitting, which in our tests made it typically 5% too low, and can hide most of a small one.", "The remaining notes are on the crystal's structure and ground state.", "In our tests on oxides of divalent Mn or Ni, the gap in r²SCAN with a U was mostly too narrow, by up to 1.8 eV.", "r²SCAN+U can choose the wrong magnetic order, or give one to a crystal that really has none."], "structure": {"cell": {"a": 5.59, "b": 8.386, "c": 6.227}, "sites": [["Li", "4c", 0, 0.3354, 0.25], ["Mn", "4a", 0, 0, 0], ["P", "4c", 0, 0.6459, 0.25], ["O", "8f", 0, 0.2521, 0.5473], ["O", "8g", 0.2214, 0.5316, 0.25]], "relaxed_in": "r²SCAN+U (U = 1.7 eV on Mn)", "starting_structure": "a calculated one from the Materials Cloud three-dimensional crystals database, as copied in the data set Massive Atomic Diversity"}, "values": {"is_altermagnet": true, "largest_spin_moment_within_a_sphere_μB": 4.25, "wave_type": "d", "mean_splitting_in_the_top_1_eV_of_filled_states_eV": 0.008, "mean_splitting_in_the_bottom_1_eV_of_empty_states_eV": 0.006, "largest_splitting_in_those_filled_states_eV": 0.046, "is_clearly_below_other_sorts_of_order": null, "best_other_order_less_best_altermagnet_meV_per_magnetic_atom": 0.5}, "measured": ["Measured on LiMnPO4 (Pnma): ordered moment 4.29 μB (for Mn).", "Measured on LiMnPO4 (olivine, Pnma): ordered moment 5.2 μB (for Mn, neutron diffraction).", "Measured on LiMnPO4 (olivine, Pnma): ordered moment 4.29 μB (for Mn)."], "ground_state": {"method": "r²SCAN+U", "program": "dft", "energy_above_hull_meV_per_atom": 17, "magnetic_order": "antiferromagnetic"}, "notes_on_the_results": {"notes": ["In the calculated order, spins are opposed in all of the Mn–Mn pairs at 3.11 Å. The real crystal's pattern can be another.", "It is an altermagnet, of d-wave type. No translation or inversion takes one spin's atoms to the other's, but a twofold rotation does. So the two spins' bands are split, with a sign that changes across two surfaces through Γ. Of the orders that were searched, the best that isn't an altermagnet lies 0.5 meV per Mn higher. That compares the best order of each sort on the structure and k-points of the search's rougher runs, and so leaves out what each gains by relaxing. An order that alternates from cell to cell is no altermagnet. For each of the 5 distinct ways to double the cell, the one that is most like this order was also run, with no atom moved from this order's own relaxed structure. The lowest of those, which alternates across the (110) planes, lies 0.6 meV per Mn higher. The energy that is given for the best other order counts the lowest of the doubled cells too.", "The splittings leave out spin–orbit coupling, and are between each band and the same band of the other spin at its k-point. The largest splitting found in the top 1 eV of the filled states is 0.046 eV, between −0.32 and −0.27 eV from the valence top, at a point near k = (0.08, 0.5, 0.3). Bands are paired in order of energy, which understates a splitting where they cross. Here k is in the reciprocal axes of the conventional cell.", "The remaining notes are on the crystal's structure and ground state.", "The crystal lies 17 meV per atom above another structure of this formula, a measured one (COD 9011037) in space group Pnma."]}, "run_times": {"this_property": ["r²SCAN+U single point, 6 runs (spin-polarised): from 9 s (14 atoms, 192 k-points) to 21 s (28 atoms, 96 k-points) on 16 vCPUs (AMD EPYC), summing to 83 s."]}}